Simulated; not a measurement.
{"formula": "La3FeSn", "space_group": "Pm-3m", "property": "plasma frequency and Fermi velocity", "method": {"name": "r²SCAN", "program": "The DFT code and BoltzTraP2 26.3.1", "known_error": "In our tests on 28 metals, its plasma frequencies missed the measured ones by 13% in the median and were mostly too high, most of all in the magnets Fe and FeSn, at 1.7 and 2.6 times the measured."}, "notes": ["BoltzTraP2 interpolated the bands from 385 irreducible k-points. The sums over the Fermi surface are at 300 K, without spin–orbit coupling. The plasma frequency is Drude's, unscreened. All electrons are taken to have one mean free path λ, which isn't calculated. Correlations that make electrons heavier are left out.", "The remaining notes are on the crystal's structure and ground state.", "r²SCAN puts the magnetic metals Cr, Fe and Co too low in energy beside many of their compounds, so one that has been made can seem unstable, most of all where that element is among its competing phases."], "caution": "The crystal's structure or ground state is in some doubt; see the notes after the results.", "structure": {"cell": {"a": 5.229}, "sites": [["La", "3c", 0, 0.5, 0.5], ["Fe", "1b", 0.5, 0.5, 0.5], ["Sn", "1a", 0, 0, 0]], "relaxed_in": "r²SCAN", "starting_structure": "a calculated one from the Alexandria database"}, "values": {"plasma_frequency_eV": 3.93, "rms_fermi_velocity_1e5_m_per_s": 6.1, "resistivity_times_mean_free_path_1e-16_ohm_m2": 19.7}, "ground_state": {"method": "r²SCAN", "program": "dft", "energy_above_hull_meV_per_atom": 102, "magnetic_order": "none"}, "notes_on_the_results": {"notes": ["On their own k-mesh, these sums have 0.45 states per eV and atom at the Fermi level.", "The remaining notes are on the crystal's structure and ground state.", "Another structure of this formula, one from OQMD in space group Pm, lies 7 meV per atom below the crystal."]}, "run_times": {"this_property": ["r²SCAN single point with band energies, 3 runs (5 atoms, 500 k-points): from 9 s (bands at 28 k-points) to 12 s (bands at 146 k-points) on 4 vCPUs (AMD EPYC), summing to 33 s.", "r²SCAN single point with band energies, 4 runs (5 atoms, 500 k-points): from 8 s (bands at 385 k-points) to 11 s (bands at 320 k-points) on 16 vCPUs, summing to 37 s.", "BoltzTraP2, band interpolation and Boltzmann transport, 4 runs (5 atoms, 5 bands): from 7 s (28 irreducible k-points) to 8 s (385 irreducible k-points) on 4 vCPUs (AMD EPYC), summing to 31 s.", "Together these used 14 vCPU-minutes."]}}